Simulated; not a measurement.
{"material": "amorphous La₂Si₂O₇", "defect": "Yb in place of La", "method": "These results are calculated by density functional theory, in the hybrid HSE06 unless a key names another functional. The film is modelled by 6 periodic cells, with no surface, which were chosen from 8 for a low energy, a wide gap and few dangling bonds. First the learned potential PET-MAD-S 1.6 quenched them from the melt at about 70 K/ps, with springs to keep hot anions from pairing. r²SCAN then aged each by keeping whichever of over 100 local disturbances lowered it, and r²SCAN+rVV10 relaxed it to zero stress. Plain r²SCAN then relaxed its atoms once more. Each site is a random La atom of a cell. The film only relaxes about the defect, and isn't melted or annealed with it, so an impurity that was there during growth may be bonded otherwise. Our plane-wave PAW DFT code relaxed each charge at fixed volume and spin, first in r²SCAN (500 eV) from distorted starts and from the neighbouring charges' structures, and then in HSE06 (450 eV) from the best of those, at Γ. Spin–orbit coupling and zero-point motion are left out. Charged cells have Kumagai and Oba's correction, and vertical levels that of Gake et al., both in our own code, with the film's dielectric constants from perturbation theory in r²SCAN, at Γ in one to three of its cells.", "known_error": "In our tests, mostly on vacancies, H and main-group guests in oxides and nitrides, a site's thermodynamic level in HSE06 moved by 0.05 eV in VASP at the same structures (root mean square), by 0.2 in a cell four times as large, and by 0.2 with 60% more starts, which moved a mean of six sites by 0.1. Most hardly moved, and a few by 1 eV or more. Those starts moved HSE06's vertical levels by 0.4 eV, and formation energies in both HSE06 and r²SCAN by 0.2, apart from two sites in Si₃N₄. Where we compared them, HSE06's gaps of such cells lay from about 1.5 eV under measured ones (SiO₂ and AlN) to about 1 over (Nb₂O₅), so whether a level near an edge is in a real film's gap isn't settled.", "check_against_measurements": "In HSE06, eleven vertical levels in amorphous oxides were 0.9 eV from measured absorption, photoemission and detrapping energies (root mean square), which misses our bar of 0.6, though an absorption also has the attraction that these leave out. The error in a change was 1.2 eV, against 2.1 for predicting none. HSE06's thermodynamic levels in two silicate glasses failed against redox potentials in melts: under 80% of pairs were in order, and changes were worse than predicting none. A melt compensates each charge and these cells don't, and the errors follow the defect's charge, by about 1 eV for each unit.", "warnings": ["Where a relaxed state has an unpaired hole on the film's anions, its spin was only tried parallel to the 4f shell's."], "definitions": "A level is the Fermi level at which two relaxed charges are equal in energy, whatever barrier lies between them. A vertical level keeps the atoms of its first charge, and has no attraction between electron and hole. Each method's edges are its own highest filled and lowest empty levels of the same cell with nothing added. They can be tail states, and they and the film's own traps can lie on the miscoordinated atoms that a fast quench leaves. U is the level at which a charge gains an electron less that at which it loses one. It is given only at sites where every carrier is on or beside the defect, and the spin on the Yb changes in both steps with no bond between anions made or broken, so its mean needn't be the difference of the mean levels. A carrier counts as spread if under about half of it lies in a sphere of 15 atoms' volume. So small a cell can't hold a shallow, hydrogen-like state. A state with no unpaired electron is spin-restricted. Each method has its own state of each charge, which is the lowest that it found, except that one with a spread carrier has to be 0.7 eV lower to count, and one with a carrier trapped elsewhere 0.5 eV. Charges that weren't tried can be lower, as the film itself can trap further carriers. A bond is any contact within 0.45 Å of the covalent radii's sum that no third atom bridges at over 80°. Formation energies have the Fermi level at the method's own valence edge, and exchange atoms with fcc Yb and double hcp La. They leave out what the glass itself gained, where undoing the defect shows a gain. If the Yb held all the change, its formal valence would be the charge plus 3. An atom's spin or share is that in its Voronoi cell.", "charges_tried": ["+1", "0", "−1"], "site": "3 of 6", "place_angstrom": [6.81, 10.69, 10.8], "bonds_of_the_La_that_was_there_in_r2scan": "O at 2.35, O at 2.39, O at 2.44, O at 2.47, O at 2.47, O at 2.50, O at 3.11 Å", "the_host_cells_atoms_by_number_of_bonds_in_r2scan": {"La": {"6": 5, "7": 5, "8": 8, "9": 2}, "O": {"2": 6, "3": 41, "4": 23}, "Si": {"4": 20}}, "structure_before_relaxing_made_from_the_r2scan_host": {"lattice_angstrom": [[11.81, 0.289, 0.08], [0.31, 12.136, 0.123], [0.08, 0.119, 11.095]], "positions_angstrom": {"La1": [2.9, 0.61, 9.01], "La2": [9.07, 11.28, 7.89], "La3": [2.31, 6.81, 6.13], "La4": [4.66, 9.2, 4.37], "La5": [11.25, 7.56, 8.66], "La6": [0.6, 5.82, 1.47], "La7": [9.57, 10.45, 2.65], "La8": [7.9, 5.48, 3.85], "La9": [0.97, 10.53, 6.26], "La10": [8.56, 6.99, 11.6], "La11": [9.14, 1.71, 4.58], "La12": [5.06, 5.18, 8.79], "La13": [9.19, 1.2, 11.03], "La14": [0.87, 11.96, 1.95], "La15": [0.75, 3.51, 7.18], "La16": [2.43, 9.13, 9.3], "La17": [5.68, 0.38, 2.59], "La18": [8.43, 3.97, 7.58], "La19": [3.41, 3.12, 1.04], "O20": [3.61, 7.03, 4.22], "O21": [7.1, 0.71, 9.63], "O22": [8.94, 7.86, 9.38], "O23": [3.94, 8.6, 0.26], "O24": [1.64, 11.87, 4.22], "O25": [6.65, 7.6, 4.76], "O26": [5.0, 1.09, 6.69], "O27": [6.82, 0.6, 4.6], "O28": [8.92, 9.14, 4.76], "O29": [3.34, 6.92, 8.65], "O30": [2.51, 10.79, 0.04], "O31": [4.67, 9.29, 6.69], "O32": [6.91, 8.97, 8.21], "O33": [2.03, 9.01, 4.79], "O34": [6.86, 9.89, 3.4], "O35": [3.17, 5.23, 2.19], "O36": [11.98, 10.16, 3.12], "O37": [2.94, 4.69, 10.07], "O38": [4.77, 1.83, 10.42], "O39": [10.56, 5.8, 10.9], "O40": [9.24, 3.58, 9.91], "O41": [4.37, 11.6, 4.32], "O42": [10.91, 11.25, 0.69], "O43": [5.34, 5.19, 3.84], "O44": [10.7, 5.78, 3.21], "O45": [1.29, 7.5, 2.7], "O46": [10.44, 9.49, 6.88], "O47": [10.03, 0.85, 8.82], "O48": [5.5, 2.84, 2.14], "O49": [9.65, 4.89, 5.37], "O50": [5.05, 7.22, 2.17], "O51": [1.03, 3.55, 1.19], "O52": [6.73, 11.1, 6.85], "O53": [10.39, 2.67, 6.82], "O54": [5.1, 10.7, 8.98], "O55": [7.32, 4.92, 1.54], "O56": [7.09, 2.51, 0.25], "O57": [8.72, 7.52, 6.82], "O58": [2.34, 10.97, 8.01], "O59": [1.3, 5.56, 8.09], "O60": [6.45, 3.23, 8.85], "O61": [10.83, 12.27, 6.54], "O62": [1.3, 6.91, 10.31], "O63": [0.58, 4.98, 5.29], "O64": [9.18, 10.7, 10.1], "O65": [11.88, 3.7, 9.9], "O66": [11.14, 1.9, 0.81], "O67": [4.91, 10.83, 1.3], "O68": [2.7, 1.45, 5.34], "O69": [0.65, 1.19, 7.76], "O70": [4.4, 5.44, 6.44], "O71": [7.17, 6.17, 8.38], "O72": [11.66, 9.65, 9.78], "O73": [9.96, 8.83, 0.77], "O74": [7.87, 11.76, 1.43], "O75": [10.86, 7.32, 5.41], "O76": [6.65, 8.42, 11.42], "O77": [1.23, 8.38, 7.42], "O78": [2.95, 1.18, 2.58], "O79": [3.14, 2.72, 7.54], "O80": [4.57, 3.16, 5.2], "O81": [2.78, 9.71, 2.43], "O82": [7.78, 1.22, 6.79], "O83": [5.24, 6.3, 10.8], "O84": [10.06, 0.36, 3.17], "O85": [8.05, 2.83, 2.81], "O86": [6.83, 4.41, 5.77], "O87": [8.32, 7.65, 2.77], "O88": [1.84, 1.67, 10.84], "O89": [10.46, 5.19, 8.32], "Si90": [5.71, 10.0, 7.66], "Si91": [2.77, 0.45, 4.03], "Si92": [7.58, 8.55, 3.9], "Si93": [3.86, 2.16, 6.22], "Si94": [6.98, 3.34, 1.68], "Si95": [10.54, 10.11, 10.84], "Si96": [2.23, 5.96, 9.38], "Si97": [3.55, 10.04, 1.01], "Si98": [6.31, 2.08, 9.98], "Si99": [10.89, 1.29, 7.54], "Si100": [7.85, 7.6, 8.21], "Si101": [5.18, 7.51, 0.56], "Si102": [0.5, 2.51, 0.08], "Si103": [10.47, 4.58, 9.84], "Si104": [1.49, 8.96, 3.25], "Si105": [4.2, 6.11, 3.05], "Si106": [10.94, 5.74, 4.8], "Si107": [9.76, 8.39, 5.94], "Si108": [5.27, 4.61, 5.38], "Si109": [6.45, 0.54, 6.17], "Yb110": [6.81, 10.69, 10.8]}}, "gap_in_hse06_ev": 5.94, "gap_in_r2scan_ev": 4.68, "levels": [{"charges": "+1/0", "above_valence_edge_in_hse06_ev": 0.56, "below_conduction_edge_in_hse06_ev": 5.38, "above_valence_edge_in_r2scan_ev": -0.13, "notes_on_hse06": ["Here the spin changes on the atoms beside the Yb, and hardly on the Yb itself."]}, {"charges": "0/−1", "above_valence_edge_in_hse06_ev": 4.51, "below_conduction_edge_in_hse06_ev": 1.42, "above_valence_edge_in_r2scan_ev": 3.28}], "vertical_levels": [{"from_charge": "+1", "to_charge": "0", "above_valence_edge_in_hse06_ev": 2.33, "below_conduction_edge_in_hse06_ev": 3.61}, {"from_charge": "0", "to_charge": "−1", "above_valence_edge_in_hse06_ev": 5.93, "below_conduction_edge_in_hse06_ev": 0.01}, {"from_charge": "−1", "to_charge": "0", "above_valence_edge_in_hse06_ev": 3.0, "below_conduction_edge_in_hse06_ev": 2.93}], "states_in_hse06": [{"charge": "+1", "unpaired_electrons": 2, "carriers": "on or beside the defect", "lowest_of_the_charges_tried_at_fermi_levels": "below 0.56 eV", "formation_energy_in_r2scan_ev": 0.86, "correction_included_in_hse06_ev": 0.08, "bonds_of_the_added_Yb": "O at 2.17, O at 2.23, O at 2.23, O at 2.23, O at 2.25, O at 2.33 Å", "atoms_with_most_spin": [{"atom": "Yb110", "spin": 0.98}, {"atom": "O74", "spin": 0.84, "from_the_added_atom_angstrom": 2.3, "bonds": "Yb at 2.33, La at 2.51, La at 2.61, La at 2.96 Å"}, {"atom": "O34", "spin": 0.1, "from_the_added_atom_angstrom": 3.7, "bonds": "Si at 1.61, La at 2.55, La at 2.89, La at 2.99 Å"}], "other_minima": [{"uncorrected_energy_over_this_in_hse06_ev": -0.37, "unpaired_electrons": 2, "carriers": "some trapped elsewhere in the film"}, {"uncorrected_energy_over_this_in_hse06_ev": 0.26, "unpaired_electrons": 2, "carriers": "some trapped elsewhere in the film"}], "unpaired_electrons_tried_in_either_method": [2], "starts": {"HSE06": 3, "r²SCAN": 10}, "largest_force_ev_per_angstrom": 0.023, "relaxed_positions_of_atoms_that_moved_over_0.15_angstrom": {"La1": [2.68, 0.74, 9.06], "La2": [9.14, 11.08, 7.9], "La7": [9.73, 10.25, 2.61], "La10": [8.43, 7.01, 11.5], "La11": [9.06, 1.57, 4.57], "La13": [9.16, 1.31, 10.94], "La16": [2.85, 9.18, 9.08], "La17": [5.48, 0.43, 2.69], "O21": [6.82, 0.66, 9.91], "O22": [8.93, 7.76, 9.27], "O32": [6.98, 8.79, 7.95], "O36": [12.06, 10.13, 2.96], "O37": [2.96, 4.85, 10.19], "O38": [4.62, 2.13, 10.43], "O42": [10.74, 11.28, 0.6], "O44": [10.82, 5.76, 3.12], "O45": [1.41, 7.52, 2.59], "O54": [5.27, 10.42, 9.09], "O57": [8.81, 7.37, 6.69], "O62": [1.33, 7.08, 10.22], "O64": [8.81, 10.74, 10.19], "O67": [4.88, 10.97, 1.12], "O69": [0.53, 1.26, 7.91], "O71": [7.22, 6.02, 8.24], "O72": [11.14, 9.91, 9.41], "O74": [7.7, 11.51, 1.57], "O75": [10.92, 7.33, 5.23], "O76": [6.68, 8.7, 11.51], "O82": [7.79, 1.05, 6.82], "O83": [5.6, 6.52, 10.72], "O84": [10.0, 0.21, 3.16], "O88": [1.71, 1.65, 10.99], "Si90": [5.78, 9.86, 7.66], "Si95": [10.28, 10.18, 10.72], "Si98": [6.19, 2.14, 10.08], "Si100": [7.91, 7.45, 8.06], "Si101": [5.28, 7.65, 0.57], "Yb110": [6.67, 10.76, 10.82]}}, {"charge": "0", "unpaired_electrons": 1, "carriers": "on or beside the defect", "lowest_of_the_charges_tried_at_fermi_levels": "above 0.56 eV and below 4.51 eV", "formation_energy_in_r2scan_ev": 0.73, "bonds_of_the_added_Yb": "O at 2.20, O at 2.21, O at 2.24, O at 2.25, O at 2.25, O at 2.32 Å", "atoms_with_most_spin": [{"atom": "Yb110", "spin": 0.99}], "unpaired_electrons_tried_in_either_method": [1], "starts": {"HSE06": 2, "r²SCAN": 11}, "largest_force_ev_per_angstrom": 0.042, "relaxed_positions_of_atoms_that_moved_over_0.15_angstrom": {"La1": [2.67, 0.73, 9.08], "La2": [9.16, 11.11, 7.9], "La10": [8.39, 7.04, 11.49], "La13": [9.05, 1.25, 11.02], "La14": [0.7, 11.95, 1.97], "La16": [2.91, 9.21, 9.02], "O21": [6.82, 0.72, 9.75], "O30": [2.54, 10.79, -0.18], "O32": [7.05, 8.82, 7.89], "O37": [2.99, 4.86, 10.17], "O38": [4.59, 2.08, 10.4], "O42": [10.72, 11.28, 0.62], "O44": [10.84, 5.74, 3.14], "O45": [1.4, 7.56, 2.54], "O46": [10.52, 9.43, 6.74], "O47": [9.88, 0.83, 8.85], "O54": [5.33, 10.42, 9.1], "O57": [8.91, 7.37, 6.72], "O58": [2.42, 11.08, 7.91], "O62": [1.33, 7.07, 10.22], "O64": [8.83, 10.74, 10.16], "O66": [10.98, 1.96, 0.89], "O67": [4.88, 10.98, 1.14], "O69": [0.54, 1.27, 7.97], "O71": [7.25, 6.06, 8.21], "O72": [11.16, 9.87, 9.47], "O75": [11.0, 7.29, 5.28], "O76": [6.69, 8.8, 11.58], "O81": [2.73, 9.87, 2.31], "O83": [5.66, 6.63, 10.7], "O88": [1.68, 1.66, 10.99], "Si90": [5.85, 9.91, 7.66], "Si95": [10.27, 10.17, 10.76], "Si98": [6.15, 2.17, 10.01], "Si100": [7.96, 7.48, 8.05], "Si101": [5.29, 7.73, 0.58], "Si102": [0.37, 2.55, 0.21], "Si107": [9.87, 8.3, 5.82], "Yb110": [6.74, 10.89, 10.89]}}, {"charge": "−1", "unpaired_electrons": 0, "carriers": "on or beside the defect", "lowest_of_the_charges_tried_at_fermi_levels": "above 4.51 eV", "formation_energy_in_r2scan_ev": 4.01, "correction_included_in_hse06_ev": 0.16, "bonds_of_the_added_Yb": "O at 2.30, O at 2.39, O at 2.43, O at 2.47, O at 2.47, O at 2.49 Å", "unpaired_electrons_tried_in_either_method": [0], "starts": {"HSE06": 1, "r²SCAN": 10}, "largest_force_ev_per_angstrom": 0.046, "relaxed_positions_of_atoms_that_moved_over_0.15_angstrom": {"O45": [1.34, 7.54, 2.56], "O76": [6.66, 8.59, 11.5], "O83": [5.4, 6.46, 10.77]}}]}